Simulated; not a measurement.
{"formula": "LiCaPuF8", "space_group": "C2", "property": "refractive index and optical absorption", "method": {"name": "r²SCAN by independent particles, moved to HSE06's gap, without excitons, local fields, phonons or spin–orbit coupling", "program": "dft", "known_error": "We have no test on magnets, and in our tests on 54 other crystals with direct gaps over 1.2 eV, it missed the refractive index measured below the gap by 3% on average."}, "notes": ["Spin–orbit coupling, which is left out, splits a partly filled f shell, and may change the gap and this spectrum markedly.", "The onsets share the error of HSE06's gap. We have no test on such magnets, and in our tests on four magnetic dioxides of actinides HSE06 missed the measured gap by 0.3 eV on average.", "Coordinates of k are in the reciprocal axes of the conventional cell.", "The remaining notes are on the crystal's structure and ground state.", "A partly filled 5f shell has several states in r²SCAN, and a calculation can end in one that is up to 0.1 eV per atom above the lowest, with another gap and another ranking of the magnetic orders. An order of the 5f electrons can distort a crystal far more here than it really does: in our tests it strained a cubic one by 3.5%.", "r²SCAN puts the filled 5f levels of plutonium too high and the empty ones too low, so the real gap may be much wider than r²SCAN's, as it was by 1.5 to 2 eV in our tests of three dioxides.", "With spin–orbit coupling a gap in r²SCAN is usually too narrow, so it needn't be nearer the real one than the gap without.", "r²SCAN can choose the wrong magnetic order, or give one to a crystal that really has none."], "caution": "Some of these results are doubtful; see the notes after them.", "structure": {"cell": {"a": 6.712, "b": 10.809, "c": 4.991, "beta": 127.82}, "sites": [["Li", "2a", 0, 0, 0], ["Ca", "2b", 0, 0.3, 0.5], ["Pu", "2a", 0, 0.5621, 0], ["F", "4c", 0.1295, 0.7106, 0.3449], ["F", "4c", 0.1499, 0.1285, 0.888], ["F", "4c", 0.2172, 0.404, 0.0033], ["F", "4c", 0.2172, 0.4744, 0.5001]], "relaxed_in": "r²SCAN", "starting_structure": "a calculated one, made by putting other elements into a structure from the Materials Project or the Crystallography Open Database and relaxing it with the learned potential PET-OMat"}, "values": {"refractive_index_at_long_wavelengths": 1.65, "electronic_permittivity": 2.71, "refractive_index_at_589_nm": 1.68, "refractive_index_at_589_nm_by_polarisation": {"at 25° from a": 1.64, "at 62° from c": 1.7, "along b": 1.71}, "birefringence_at_long_wavelengths": 0.061, "birefringence_at_589_nm": 0.071, "abbe_number": 21, "onset_of_direct_absorption_at_1_per_μm_eV": 3.27, "onset_above_band_gap_eV": 0.07, "onset_of_direct_absorption_at_10_per_μm_eV": 4.54, "direct_absorption_at_589_nm_per_μm": 0, "efficiency_of_an_ideal_solar_cell_0.5_μm_thick_by_direct_absorption_percent": 1.8}, "ground_state": {"method": "r²SCAN", "program": "dft", "energy_above_hull_meV_per_atom": 48, "magnetic_order": "ferromagnetic", "kind_of_order_is_decided_in_this_method": false}, "notes_on_the_results": {"notes": ["Every transition is moved up by 1.85 eV, which makes the least direct gap 3.27 eV, as in HSE06. The band gap in HSE06 is 3.20 eV, and without phonons nothing is absorbed between the two.", "The transition across r²SCAN's least direct gap, at a point near k = (0.44, 0.11, −0.07), is forbidden or nearly so: its Kane energy 2|p|²/m is under 0.01 eV. No transition at that point up to 3.0 eV higher has a mean Kane energy of 1 eV.", "The polarisations' onsets lie close together: their spread, from where one reaches 1 per μm to where all do, is 0.06 eV.", "Up to 10 eV, the mean ε₂, smoothed by 0.1 eV, has peaks of 1.8 at 4.8 eV, 2.0 at 6.7 eV, 1.9 at 7.5 eV and 0.82 at 8.6 eV.", "The shift exceeds the gap that it corrects, so the strength of the absorption near the edge is uncertain. Where that absorption is strong, the index is uncertain too, even at long wavelengths. In a magnet one shift for all transitions is crude, and those within an ion's own shell, which colour many such crystals, are missing. With Pu, spin–orbit coupling could lower the edge by anything from almost nothing to about 1.2 eV, and no value from this spectrum is corrected for that. If p, d or f levels of Pu form a band edge, spin–orbit coupling mixes them, which can brighten a weak or forbidden transition, though not one that parity forbids. r²SCAN misplaces the f levels of Pu, so the transitions from or to them are unreliable.", "The remaining notes are on the crystal's structure and ground state.", "The crystal's relaxation moved far from the starting structure.", "The crystal's relaxation began in space group I-4 with 11 atoms in the primitive cell, and didn't keep that symmetry.", "The ground state's moments on plutonium are the spins alone, without the orbital moments that spin–orbit coupling brings. The real moments on plutonium, and their order, may be quite different, or they may vanish.", "The magnetic order is undecided, since the lowest states are too close to rank with confidence."]}, "run_times": {"this_property": ["HSE06 single point with band energies, 2 runs (11 atoms, 54 k-points, bands at 5 k-points, spin-polarised): 2.2 to 3.6 min each on 16 vCPUs (Intel Xeon).", "PBEsol+U single point, 2 runs (11 atoms, 3×3×3 k-mesh, spin-polarised): 13 to 31 s each on 4 vCPUs (Intel Xeon).", "PBEsol+U search for the lowest filling of the orbitals (11 atoms, 3×3×3 k-mesh, spin-polarised, light settings): 92 s on 4 vCPUs (Intel Xeon).", "r²SCAN single point with independent-particle optics, 2 runs (11 atoms, 288 k-points, spin-polarised): 77 s (1 k-point for the optics, 32 empty bands) and 3.2 min (49 empty bands, k·p interpolation between the k-points) on 16 vCPUs (Intel Xeon).", "Together these used 2.9 vCPU-hours."]}}